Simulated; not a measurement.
{"formula": "RbBr", "space_group": "Fm-3m", "property": "the optical frequencies, with the atoms that move in each", "method": {"name": "lattice dynamics at Γ, starting from the crystal as relaxed in r²SCAN", "program": "our DFT code", "run_in": "r²SCAN", "as_run": ["Our DFT code calculated the vibrations at Γ by perturbation theory in r²SCAN, for the relaxed crystal."], "in_general": "The harmonic frequencies at the zone centre of the primitive cell are calculated in the ground state's own method and magnetic order, for a metal or an insulator. They leave out the longitudinal shift, anharmonicity and the rest of the zone, so they can't show that a crystal is stable. Against 15 or more crystals' measurements, r²SCAN's and HSE06's highest frequency was typically 2 or 3% off, more if soft. Our DFT code gives the force constants, or VASP the forces on displaced atoms, from which our own scripts take them. The scripts impose the crystal's symmetry and the acoustic sum rule, and find the modes."}, "notes": ["Our DFT code calculated the vibrations at Γ by perturbation theory in r²SCAN, for the relaxed crystal."], "structure": {"cell": {"a": 6.926}, "sites": [["Rb", "4a", 0, 0, 0], ["Br", "4b", 0.5, 0.5, 0.5]], "relaxed_in": "r²SCAN", "starting_structure": "a measured one from the Crystallography Open Database"}, "values": {"lowest_optical_vibration_at_Γ_in_cm⁻¹": 88, "highest_vibration_at_Γ_without_the_longitudinal_shift_in_cm⁻¹": 88}, "notes_on_the_results": {"notes": ["Optical vibrations at Γ in cm⁻¹: 88 (×3). Its kinetic energy is 52% Br and 48% Rb. In a polar crystal these are the transverse frequencies.", "Each element's frequency in cm⁻¹, if one of its atoms moved in every primitive cell, all in step, with the other atoms held, as a root mean square over sites and directions: Rb 61 and Br 63. The root mean square of all the frequencies at Γ, with the three acoustic ones as zero, is 62 cm⁻¹."]}, "run_times": {"this_calculation": ["Our DFT code, r²SCAN DFPT Γ-point phonons with their ground state (2 atoms, 5×5×5 k-mesh): 6 s on 4 vCPUs (Intel Xeon)."]}}